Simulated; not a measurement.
{"formula": "La3Te4", "space_group": "I-43d", "property": "relaxed structure and ground state", "method": {"name": "vdW-DF3-opt2", "program": "VASP 6.6.1", "in_general": "The crystal is relaxed with density functional theory in VASP, a plane-wave PAW code, using vdW-DF3-opt2, a nonlocal van der Waals functional, with spin. DFT starts from a learned potential's guess (PET-MAD or PET-OMat) where that lies near the starting structure, and from the starting structure too where the guess goes far. A few collinear magnetic orders are tried wherever a moment survives, and the relaxation keeps the starting symmetry unless such an order lowers it. All this is at 0 K, for perfectly ordered crystals, without zero-point energy, spin–orbit coupling or a Hubbard U. VASP gives the energies, forces and stresses, and our own optimiser moves the atoms and the cell, with the stress corrected for the finite cutoff."}, "structure": {"cell": {"a": 9.606}, "sites": [["La", "12a", 0.375, 0, 0.25], ["Te", "16c", 0.0764, 0.0764, 0.0764]], "relaxed_in": "vdW-DF3-opt2", "starting_structure": "a measured one from the Crystallography Open Database", "before_relaxation": {"space_group": "I-43d", "cell": {"a": 9.619}, "sites": [["La", "12a", 0.375, 0, 0.25], ["Te", "16c", 0.083, 0.083, 0.083]]}}, "values": {"volume_Å3_per_atom": 31.66, "density_g_per_cm3": 6.95, "formation_energy_eV_per_atom": -1.639, "band_gap_eV": 0.0, "magnetic_order": "none"}, "measured": ["Measured at an unlisted temperature: a = 9.619 Å (Inorganic Materials (USSR) 1, 943, 1965; COD 1537887). The relaxed volume is 0.4% smaller. In the measured cell, the relaxed fractional coordinates put every atom within 0.11 Å of its measured place."], "notes_on_the_results": {"notes": ["Relaxed La₃Te₄: space group I-43d, 14 atoms in the primitive cell, 31.66 Å³ per atom, 6.95 g/cm³", "Neighbours: La has 8 Te (4 at 3.25 and 4 at 3.40 Å). Te has 6 La (3 at 3.25 and 3 at 3.40 Å).", "DFT ends in this structure both from the starting structure and from a learned potential's guess.", "Formation energy: −1.639 eV per atom, from double hcp La (space group P6_3/mmc) and trigonal Te (space group P3_121).", "Magnetism: no moments. No lower state came from starting with parallel spins.", "Band gap (vdW-DF3-opt2): none, so it is a metal. The density of states at the Fermi level, averaged over about 0.1 eV, is 0.98 per eV per atom."]}, "run_times": {"this_calculation": ["VASP, vdW-DF3-opt2 single point, 5 runs (14 atoms): from 58 s (3×3×3 k-mesh, spin-polarised, light settings) to 2.1 min (5×5×5 k-mesh) on 16 vCPUs, summing to 7.4 min.", "The learned potential PET-OMat, finite-difference Hessian to precondition DFT's relaxation, 2 runs (14 atoms): 8 to 9 s each on 4 vCPUs (Intel Xeon).", "VASP, vdW-DF3-opt2 relaxation, 2 runs (14 atoms, 4 steps): 4.0 min (3×3×3 k-mesh) and 5.7 min (4×4×4 k-mesh) on 16 vCPUs (Intel Xeon).", "VASP, vdW-DF3-opt2 single point with band energies (14 atoms, 5×5×5 k-mesh, bands at 32 k-points): 5.2 min on 16 vCPUs (Intel Xeon).", "Together these used 6.0 vCPU-hours."]}}